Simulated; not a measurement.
{"formula": "RbSnPO4", "space_group": "P2_1/m", "property": "refractive index and optical absorption", "method": {"name": "r²SCAN by independent particles, moved to HSE06's gap, without excitons, local fields, phonons or spin–orbit coupling", "program": "dft", "known_error": "In our tests on 54 crystals with direct gaps over 1.2 eV, it missed the refractive index measured below the gap by 3% on average, while Abbe numbers were about a quarter too high, and absorption near the edge was often only half the measured."}, "notes": ["Coordinates of k are in the reciprocal axes of the conventional cell.", "The remaining notes are on the crystal's structure and ground state.", "The gap in r²SCAN is typically 20 to 30% too narrow, by our tests."], "values": {"refractive_index_at_long_wavelengths": 1.68, "electronic_permittivity": 2.82, "refractive_index_at_589_nm": 1.71, "refractive_index_at_589_nm_by_polarisation": {"along c": 1.68, "perpendicular to the bc plane": 1.72, "along b": 1.73}, "birefringence_at_long_wavelengths": 0.041, "birefringence_at_589_nm": 0.054, "abbe_number": 28, "onset_of_direct_absorption_at_1_per_μm_eV": 4.76, "onset_above_band_gap_eV": 0.29, "onset_of_direct_absorption_at_10_per_μm_eV": 4.77, "direct_absorption_at_589_nm_per_μm": 0, "efficiency_of_an_ideal_solar_cell_0.5_μm_thick_by_direct_absorption_percent": 0.0}, "structure": {"cell": {"a": 6.915, "b": 5.461, "c": 7.969, "beta": 114.12}, "sites": [["Rb", "2e", 0.2353, 0.25, 0.0223], ["Sn", "2e", 0.2847, 0.25, 0.5414], ["P", "2e", 0.8011, 0.25, 0.2822], ["O", "2e", 0.9102, 0.25, 0.1524], ["O", "2e", 0.9601, 0.25, 0.4883], ["O", "4f", 0.3429, 0.5193, 0.7488]], "relaxed_in": "r²SCAN", "starting_structure": "a guess, made by putting other elements into another crystal's structure, and relaxing or resizing it with learned potentials"}, "ground_state": {"method": "r²SCAN", "program": "dft", "energy_above_hull_meV_per_atom": 0, "magnetic_order": "none"}, "notes_on_the_results": {"notes": ["Every transition is moved up by 0.64 eV, which makes the least direct gap 4.76 eV, as in HSE06. The band gap in HSE06 is 4.47 eV, and without phonons nothing is absorbed between the two.", "The transition across r²SCAN's least direct gap, at a point near k = (0.51, 0.38, −0.42), is allowed: its Kane energy 2|p|²/m is 1.05 eV, as a mean over polarisations.", "Some polarisation reaches 1 per μm at 4.76 eV, and at 5.30 eV all of them do, a spread of 0.55 eV. The first polarisation lies along b and the last at 5° from c, 90° apart.", "Up to 12 eV, the mean ε₂, smoothed by 0.1 eV, has 6 peaks, of which the lowest in energy and the most prominent are 1.6 at 5.1 eV, 2.5 at 5.7 eV, 2.5 at 6.8 eV and 1.8 at 8.0 eV.", "The onsets share the error of HSE06's gap. In our tests on crystals other than halides to which it gave 4 to 6 eV, HSE06 missed 14 measured band gaps by 0.4 eV on average, nearly always too narrow, and 28 edges of absorption by as much, either way."]}, "run_times": {"this_property": ["HSE06 single point with band energies (14 atoms, 24 k-points, bands at 6 k-points): 12 s on 16 vCPUs (AMD EPYC).", "r²SCAN single point with independent-particle optics (14 atoms, 64 k-points, 106 bands, k·p interpolation between the k-points): 53 s on 4 vCPUs (AMD EPYC).", "r²SCAN single point with independent-particle optics (14 atoms, 64 k-points, 1 k-point for the optics, 29 empty bands): 21 s on 4 vCPUs (AMD EPYC).", "Together these used 8.1 vCPU-minutes."]}}